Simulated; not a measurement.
{"material": "AlN with Gd on 33.3% of the cation sites, as a (0001) film at 0% biaxial strain", "series": ["AlN with 16 X on cation sites, in a cell of 48 formula units, as a film at 0% strain: the element X changes", "AlN with n Gd on cation sites, in a cell of 48 formula units, as a film at 0% strain: the number n changes", "AlN with 16 Gd on cation sites, in a cell of 48 formula units, as a film: the strain changes"], "method": "Plane-wave PAW DFT in our DFT code, with static nuclei, in a neutral periodic cell of 48 formula units, Al32Gd16N48. Structures were searched with the learned potential PET-MAD, which also proposed the steps, and relaxed on r²SCAN+rVV10's forces at the k-point (¼, ¼, ¼). Values in r²SCAN, PBEsol and LDA are each relaxed again in that functional, on its own lattice, and HSE06's are single points on the r²SCAN+rVV10 structures. Energies, gaps and charges are taken on four k-points that include Γ, after a search for lower electronic states, which also tries spin in the main method, and in the others if the gap is narrow. A gap is between the last filled and the first empty level there, a defect's included. The smooth cutoff is centred at 570 eV, or 510 eV in HSE06. The film is a bulk cell with no surfaces, whose plane is held at this strain from the same composition's stress-free wurtzite phase (positive is tensile). Its height is free. The cations are in one fixed quasi-random arrangement. The 4f shell of Gd is held in the core. VASP 6.6.1 repeated the r²SCAN+rVV10 points at (¼, ¼, ¼) and 600 eV. Coordinations are Hoppe's effective ones, with their weighted bond lengths. The dopants' and vacancies' sites aren't searched again in the reversed state, so it can differ in energy. Uniform reversal is a climbing elastic band on which the columns of atoms along c are held in step. The atoms are otherwise free. A barrier is its top over the starting state. That top wasn't tested for a second unstable direction, so a lower way may lie beside it. The polarisation is half the charge that a reversal moves along c, by Berry phases. Those phases, and the images' and the reversed state's energies, are at (¼, ¼, ¼). The steepest slope is the field along c at which the band's own path would run downhill throughout. Nothing is relaxed in a field, so it only estimates the intrinsic coercive field. Real films switch by nuclei and moving walls, at lower fields. The free path holds no atoms, and its barrier depends on the cell's size. It was searched with PET-MAD, on which its way between the saddles rests. The other methods have only the saddle that is highest in the main one.", "known_errors": ["The checks against measurements give mean differences, for r²SCAN+rVV10 unless another method is named. Our marks were set beforehand. A value's is in brackets, and changes between compositions or stresses have to be within 50% of their size, with 80% going the right way.", "The polarisation, against the remanent one of AlScN, AlBN, AlYN, AlGdN, GaScN and ZnMgO films: 7% off on 15 values (mark 10%); the changes are 37% off; 6 of 6 go the right way. This met our marks.", "The steepest slope of a uniform reversal's energy against its polarisation, in stress-free cells, against alloy films' coercive fields: 4.0 times as large on 9 values (mark 50%). This missed our marks. In clamped AlScN it's 6 times. Films switch by nuclei and moving walls.", "That slope's relative changes, against those of coercive fields: the changes are 39% off; 12 of 14 go the right way. This met our marks.", "Barriers have no measured values. Other dopants weren't checked, nor the effects of vacancies.", "VASP's r²SCAN+rVV10 differs by 1% on 6 barriers (of 228 meV per formula unit on average).", "In undoped crystals, on 24 barriers (of 409 meV per formula unit on average), the differences from the RPA are 3% for r²SCAN+rVV10, 4% for r²SCAN, 8% for PBEsol, 4% for LDA and 2% for HSE06.", "The free path is searched twice, the second time harder, and the lower sound one is kept. ", "Our DFT code warns that the Berry phases' mesh is coarse, but 2×2×4 k-points changed 7 polarisations by 0.2% at most.", "Another quasi-random arrangement of the dopants changed 12 uniform barriers by 4% on average, and 19 meV per formula unit at most."], "starting_state": {"r²SCAN+rVV10": {"a_A": 3.35, "c_A": 5.236, "c_over_a": 1.563, "mean_u": 0.3894, "least_and_most_buckling_of_a_column_A": [0.26, 0.78], "volume_per_cation_site_A3": 25.44, "by_element": {"Al": {"coordination": 3.9, "bond_A": 1.924, "bader_charge_e": 2.48}, "Gd": {"coordination": 4.0, "bond_A": 2.258, "bader_charge_e": 1.85}, "N": {"coordination": 3.3, "bond_A": 1.966, "bader_charge_e": -2.27}}, "mean_stress_in_the_plane_GPa": 0.0}, "gap_eV": {"r²SCAN+rVV10": 2.95, "HSE06": 3.68}}, "uniform_reversal": {"by the layered hexagonal structure": {"motion": "Each buckled layer flattens, and buckles the other way.", "barrier_meV_per_formula_unit": {"r²SCAN+rVV10": 374.4, "r²SCAN": 368.5, "PBEsol": 341.6, "LDA": 355.1, "HSE06": 368.4, "r²SCAN+rVV10 in VASP": 370.6}, "polarisation_uC_per_cm2": {"r²SCAN+rVV10": 108.4, "r²SCAN": 108.2, "PBEsol": 107.1, "LDA": 108.8}, "steepest_slope_as_a_field_there_and_back_MV_per_cm": {"r²SCAN+rVV10": [33.8, 34.2], "r²SCAN": [33.7, 34.2], "PBEsol": [30.3, 30.7], "LDA": [31.8, 32.3]}, "reversed_state's_energy_meV_per_formula_unit": {"r²SCAN+rVV10": 2.4, "r²SCAN": 2.5, "PBEsol": 2.2, "LDA": 2.3}, "r²SCAN+rVV10": {"anions'_mean_travel_against_the_cations_A": 1.157, "effective_charge_of_an_anion_over_that_travel_e": -2.98, "images": {"charge_switched_uC_per_cm2": [0.0, 3.6, 14.2, 32.7, 55.5, 81.2, 108.6, 137.3, 163.7, 186.4, 203.9, 213.7, 216.8], "energy_meV_per_formula_unit": [0.0, 9.7, 55.7, 152.6, 264.2, 345.8, 374.0, 344.7, 261.2, 149.2, 56.1, 11.4, 2.4], "largest_force_left_eV_per_A": 0.05}}, "top": {"r²SCAN+rVV10": {"a_A": 3.35, "c_A": 5.095, "c_over_a": 1.521, "mean_u": 0.5004, "least_and_most_buckling_of_a_column_A": [-0.03, 0.05], "volume_per_cation_site_A3": 24.75, "by_element": {"Al": {"coordination": 3.5, "bond_A": 1.854, "bader_charge_e": 2.48}, "Gd": {"coordination": 4.1, "bond_A": 2.226, "bader_charge_e": 1.85}, "N": {"coordination": 2.8, "bond_A": 1.886, "bader_charge_e": -2.27}}, "mean_stress_in_the_plane_GPa": -16.2}, "gap_eV": {"r²SCAN+rVV10": 1.87, "HSE06": 2.64}}}}, "lowest_free_path_found": {"search": "PET-MAD relaxed 10 paths, towards 1 reversed state. The one that was kept, by its r²SCAN+rVV10 top, began as the route by the layered hexagonal structure, taken by single columns. It has 14 high summits in PET-MAD, of which r²SCAN+rVV10 refined 4.", "barrier_meV_per_formula_unit": {"r²SCAN+rVV10": 25.6, "r²SCAN": 21.4, "PBEsol": 26.9, "LDA": 29.7, "HSE06": 18.4, "r²SCAN+rVV10 in VASP": 24.6}, "PET-MAD": {"deepest_well_on_the_way_under_both_polar_states_meV_per_formula_unit": 11}, "r²SCAN+rVV10": {"barrier_eV_per_cell": 1.23, "barrier_over_the_lowest_uniform_one": 0.07, "columns_at_the_top": {"under a fifth of the way": 18, "on their way": 1, "over four fifths of the way": 5}}, "top": {"r²SCAN+rVV10": {"a_A": 3.35, "c_A": 5.319, "c_over_a": 1.588, "mean_u": 0.436, "least_and_most_buckling_of_a_column_A": [-0.75, 0.82], "volume_per_cation_site_A3": 25.84, "by_element": {"Al": {"coordination": 3.9, "bond_A": 1.912, "bader_charge_e": 2.48}, "Gd": {"coordination": 4.1, "bond_A": 2.269, "bader_charge_e": 1.87}, "N": {"coordination": 3.2, "bond_A": 1.955, "bader_charge_e": -2.28}}, "mean_stress_in_the_plane_GPa": -0.3}, "gap_eV": {"r²SCAN+rVV10": 2.9, "HSE06": 3.58}}}, "changes": {"from": "AlN with Gd on 33.3% of the cation sites, stress-free", "the barrier to uniform reversal by the layered hexagonal structure, in meV per formula unit": {"r²SCAN+rVV10": 124.3, "r²SCAN": 114.3, "PBEsol": 132.7, "LDA": 142.6, "HSE06": 125.3, "methods_agree_on_the_sign": "yes"}, "the barrier on the lowest free path found, in meV per formula unit": {"r²SCAN+rVV10": 0.0, "r²SCAN": 0.0, "PBEsol": 0.1, "LDA": 0.1, "HSE06": 0.1, "methods_agree_on_the_sign": "too close to tell"}, "the polarisation that reverses by the layered hexagonal structure, in μC/cm²": {"r²SCAN+rVV10": 0.2, "r²SCAN": 0.2, "PBEsol": 0.1, "LDA": 0.2, "methods_agree_on_the_sign": "too close to tell"}}, "r²SCAN+rVV10_structure_at_the_top_by_the_layered_hexagonal_structure": {"cell_A": [[10.049, 0.0, 0.0], [0.0, 11.604, 0.0], [0.0, 0.0, 10.19]], "fractional_positions": {"Al": "0.0039 0.0391 0.9935; 0.1635 0.2555 0.9665; 0.9944 0.1619 0.2779; 0.9928 0.0022 0.4540; 0.1580 0.2502 0.4781; 0.9885 0.1679 0.6707; 0.1466 0.4121 0.7003; 0.9942 0.6901 0.2141; 0.1546 0.9359 0.2328; 0.9852 0.5009 0.4744; 0.9821 0.6683 0.7098; 0.1551 0.9259 0.7181; 0.3327 0.1658 0.2315; 0.5031 0.3966 0.2474; 0.5066 0.2438 0.4853; 0.3372 0.4947 0.9686; 0.5043 0.7247 0.9261; 0.5128 0.9276 0.2241; 0.5142 0.7433 0.5092; 0.5121 0.8999 0.7191; 0.8389 0.2535 0.9733; 0.6660 0.1544 0.2730; 0.6778 0.9897 0.5072; 0.8264 0.2480 0.4738; 0.6798 0.1615 0.6969; 0.8415 0.4119 0.6934; 0.6606 0.4962 0.9717; 0.8326 0.9300 0.2367; 0.6775 0.4985 0.4777; 0.8247 0.7518 0.4891; 0.6837 0.6629 0.7076; 0.8532 0.9231 0.6995", "Gd": "0.1555 0.4055 0.2241; 0.9954 0.4938 0.9527; 0.1575 0.7736 0.9673; 0.1476 0.7563 0.4629; 0.3471 0.9936 0.9851; 0.5106 0.2517 0.9926; 0.3515 0.9993 0.4683; 0.3205 0.1654 0.7255; 0.5173 0.4150 0.7219; 0.3361 0.6678 0.2125; 0.3371 0.4858 0.4716; 0.3143 0.6657 0.7205; 0.6802 0.0016 0.9447; 0.8291 0.4079 0.2314; 0.8210 0.7655 0.9530; 0.6681 0.6714 0.2323", "N": "0.9856 0.0089 0.2479; 0.1649 0.2168 0.2609; 0.9927 0.1637 0.4737; 0.1319 0.4103 0.4551; 0.0080 0.0130 0.7005; 0.1316 0.2598 0.6863; 0.0019 0.1952 0.9759; 0.1902 0.4074 0.9747; 0.9921 0.5378 0.2121; 0.1480 0.7711 0.2192; 0.9661 0.6538 0.5076; 0.1538 0.9391 0.4264; 0.9960 0.4978 0.7188; 0.1285 0.7720 0.7103; 0.9941 0.6717 0.9202; 0.1474 0.9544 0.0252; 0.3530 0.0069 0.2294; 0.5022 0.2372 0.2372; 0.3348 0.1929 0.4932; 0.5332 0.3973 0.4926; 0.3309 0.9680 0.7227; 0.5262 0.2280 0.7379; 0.3121 0.1748 0.9644; 0.4999 0.4344 0.9663; 0.3510 0.4757 0.2379; 0.4982 0.7796 0.2205; 0.3503 0.6789 0.4742; 0.5330 0.8985 0.5244; 0.3081 0.4783 0.7026; 0.5212 0.7309 0.7152; 0.3401 0.6531 0.9606; 0.5123 0.8779 0.9199; 0.6693 0.9987 0.2411; 0.8282 0.2238 0.2712; 0.6593 0.1513 0.4735; 0.8352 0.4127 0.4664; 0.6867 0.0022 0.7112; 0.8292 0.2510 0.6759; 0.6987 0.1723 0.9958; 0.8021 0.4041 0.9600; 0.6442 0.4852 0.2591; 0.8494 0.7771 0.2282; 0.6700 0.6651 0.4687; 0.8416 0.9139 0.4929; 0.7036 0.5112 0.6888; 0.8255 0.7611 0.7158; 0.6518 0.6472 0.9710; 0.8775 0.9437 0.9447"}}, "run_times": ["one route's r²SCAN+rVV10 relaxations and elastic bands in our DFT code, with starts and steps from PET-MAD (96 atoms): 2,137 s on 8 vCPUs (Intel Xeon).", "a search for paths with PET-MAD, and its r²SCAN+rVV10 saddles in our DFT code, 2 runs (96 atoms): 3,183 to 4,741 s each on 16 vCPUs (Intel Xeon).", "r²SCAN+rVV10 single points in our DFT code, with a search for lower electronic states and Bader charges (96 atoms): 636 s on 8 vCPUs (Intel Xeon).", "the phases, bands and saddle relaxed again in r²SCAN, in our DFT code, with steps from PET-MAD (96 atoms): 901 s on 8 vCPUs (Intel Xeon).", "r²SCAN single points in our DFT code, with a search for lower electronic states (96 atoms): 174 s on 8 vCPUs (AMD EPYC).", "the phases, bands and saddle relaxed again in PBEsol, in our DFT code, with steps from PET-MAD (96 atoms): 565 s on 8 vCPUs (Intel Xeon).", "PBEsol single points in our DFT code, with a search for lower electronic states (96 atoms): 232 s on 8 vCPUs (Intel Xeon).", "the phases, bands and saddle relaxed again in LDA, in our DFT code, with steps from PET-MAD (96 atoms): 598 s on 8 vCPUs (Intel Xeon).", "LDA single points in our DFT code, with a search for lower electronic states (96 atoms): 193 s on 8 vCPUs (Intel Xeon).", "HSE06 single points in our DFT code, with a search for lower electronic states (96 atoms): 1,013 s on 16 vCPUs (Intel Xeon).", "r²SCAN+rVV10 single points in our DFT code, with a search for lower electronic states and Berry phases (96 atoms): 312 s on 8 vCPUs (AMD EPYC).", "r²SCAN single points in our DFT code, with a search for lower electronic states and Berry phases (96 atoms): 453 s on 8 vCPUs (Intel Xeon).", "PBEsol single points in our DFT code, with a search for lower electronic states and Berry phases (96 atoms): 623 s on 8 vCPUs (Intel Xeon).", "LDA single points in our DFT code, with a search for lower electronic states and Berry phases (96 atoms): 239 s on 8 vCPUs (Intel Xeon)."]}